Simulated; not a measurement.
{"formula": "CdS", "space_group": "P6_3mc", "property": "relaxed structure and ground state", "method": {"name": "PBE+D3", "program": "dft", "in_general": "The crystal is relaxed with density functional theory in a plane-wave PAW code, using PBE+D3, with spin. That is PBE, a GGA functional, with the D3(BJ) correction for dispersion forces. DFT starts from a learned potential's guess (PET-MAD or PET-OMat) where that lies near the starting structure, and from the starting structure too where the guess goes far. A few collinear magnetic orders are tried wherever a moment survives, and the relaxation keeps the starting symmetry unless such an order lowers it. All this is at 0 K, for perfectly ordered crystals, without zero-point energy, spin–orbit coupling or a Hubbard U."}, "values": {"volume_Å3_per_atom": 25.08, "density_g_per_cm3": 4.78, "formation_energy_eV_per_atom": -0.641, "band_gap_eV": 1.2, "least_direct_gap_eV": 1.2, "magnetic_order": "none"}, "structure": {"cell": {"a": 4.144, "c": 6.744}, "sites": [["Cd", "2b", "1/3", "2/3", 0], ["S", "2b", "1/3", "2/3", 0.3766]], "relaxed_in": "PBE+D3", "starting_structure": "a measured one from the Crystallography Open Database", "before_relaxation": {"space_group": "P6_3mc", "cell": {"a": 4.15, "c": 6.737}, "sites": [["Cd", "2b", "1/3", "2/3", 0], ["S", "2b", "1/3", "2/3", 0.375]]}}, "measured": ["Measured at an unlisted temperature: a = 4.150 Å and c = 6.737 Å (Ulrich and Zachariasen, Zeitschrift für Kristallographie, 1925; COD 1011054). Cells that old were often given in kX units, and so may be 0.2% too short. The relaxed volume is 0.2% smaller. In the measured cell, the relaxed fractional coordinates put every atom within 0.01 Å of its measured place."], "notes_on_the_results": {"notes": ["Relaxed CdS: space group P6_3mc, 4 atoms in the primitive cell, 25.08 Å³ per atom, 4.78 g/cm³", "Neighbours: Cd has 4 S (3 at 2.53 and 1 at 2.54 Å) [CdS₄ tetrahedron]. S has 4 Cd (3 at 2.53 and 1 at 2.54 Å).", "Formation energy: −0.641 eV per atom, from hcp Cd (space group P6_3/mmc) and orthorhombic S₈ (space group Fddd).", "Magnetism: no moments survive from a start with parallel spins.", "Band gap (PBE+D3): 1.20 eV, direct, at Γ."]}, "run_times": {"this_calculation": ["PBE+D3 single point, 2 runs (4 atoms): 6 s (144 k-points, spin-polarised) and 7 s (486 k-points) on 4 vCPUs (Intel Xeon).", "PBE+D3 relaxation (4 atoms, 144 k-points, 4 steps): 7 s on 4 vCPUs (Intel Xeon).", "PBE+D3 single point with band energies, 2 runs (4 atoms, 144 k-points): 4 s (bands at 3 k-points) and 9 s (bands at 64 k-points) on 4 vCPUs (Intel Xeon).", "s-dftd3, D3 dispersion energies at several volumes (4 atoms): 1 s on 4 vCPUs (AMD EPYC).", "Together these used 2.3 vCPU-minutes."]}}